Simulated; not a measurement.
{"formula": "Nb13W3", "space_group": "Amm2", "property": "orbital make-up of the electronic states", "method": {"name": "r²SCAN, with Löwdin's projections of the states", "program": "our DFT code", "known_error": "In our tests on 61 crystals, our DFT code and VASP agreed within 0.05 eV on a centre and 1 point on a share nine times in ten, but another choice of orbitals often changes a share by 10 to 60% of itself, and typically moves a centre by 0.1 eV, or by 0.3 for an early metal's d and 0.7 for a metal's p."}, "notes": ["Our DFT code projects the states on free atoms' orbitals, made orthogonal by Löwdin's method, and our own script averages over energy, so counts and shares are approximate.", "A shell's centre is the mean energy of the middle 80% of its filled states, over all its element's atoms, and its marks are the means around their 10% and 90% points. Its count includes its share of the bonds, so a formally empty shell has one too.", "Energies are from the Fermi level, and states are counted down to −17 eV. A shell may have gaps between its marks, so its centre is a mean and needn't be a level. Weight in a distant band can pull a mark far out, and the centre too.", "Densities of states are of both spins, and are converged to about 5%, except beside narrow peaks and in dips. Those at the Fermi level are averaged over about 0.1 eV, so beside a steep edge they take in its tail.", "The rest of the states lies in shells that aren't named, such as most elements' outer s, or in no orbital, as between the atoms. Most metals' empty p shells aren't projected on, so their neighbours' counts and shares take in part of that weight.", "These states are calculated without spin–orbit coupling, which would split W 5d."], "values": {"filled_shells": {"Nb 4d": {"electrons_per_atom": 4.2, "centre_eV": -1.74, "lower_mark_eV": -3.5, "upper_mark_eV": -0.3}, "W 5d": {"electrons_per_atom": 4.9, "centre_eV": -2.03, "lower_mark_eV": -3.7, "upper_mark_eV": -0.5}}, "states_at_the_fermi_level_per_eV_per_atom": 1.18, "mean_states_per_eV_per_atom_in_ranges_from_the_fermi_level": {"−1.5 to 0 eV": 1.37, "−0.3 to 0 eV": 1.41, "0 to 0.3 eV": 0.96, "0 to 1.5 eV": 0.56}, "shares_at_the_fermi_level_percent": {"Nb 4d": 73, "W 5d": 13, "the rest": 14}, "states_at_the_fermi_level_per_eV_per_atom_of_its_element": {"Nb 4d": 1.06, "W 5d": 0.83}}, "structure": {"cell": {"a": 6.532, "b": 9.276, "c": 9.266}, "sites": [["Nb", "2a", 0, 0, 0], ["Nb", "2a", 0, 0, 0.4921], ["Nb", "2b", 0.5, 0, 0.0007], ["Nb", "4c", 0.2521, 0, 0.744], ["Nb", "4d", 0, 0.2458, 0.2462], ["Nb", "4e", 0.5, 0.2463, 0.2461], ["Nb", "8f", 0.2522, 0.2478, 0.4961], ["W", "2b", 0.5, 0, 0.4911], ["W", "4c", 0.2525, 0, 0.2485]], "relaxed_in": "r²SCAN", "starting_structure": "a calculated one from the Alexandria database"}, "ground_state": {"method": "r²SCAN", "program": "our DFT code", "energy_above_hull_meV_per_atom": 11, "magnetic_order": "none"}, "notes_on_the_results": {"notes": ["Within 1.5 eV of the Fermi level the density of states, per eV and atom and averaged over about 0.1 eV, is highest (1.71) at −0.40 eV. It stays above half of that from −2.03 to +0.23 eV, which reaches beyond those 1.5 eV. Within 1.5 eV of the Fermi level it is lowest (0.38) at +0.90 eV."]}, "run_times": {"this_property": ["Our DFT code, r²SCAN single point with density of states (16 atoms, 6×6×6 k-mesh, 10×10×10 k-mesh for the density of states): 97 s on 16 vCPUs (AMD EPYC)."]}}